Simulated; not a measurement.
{"formula": "CuScZrSe4", "space_group": "Imma", "property": "Bader charges", "method": {"name": "r²SCAN, with Bader's analysis of the density", "program": "our DFT code", "known_error": "In our tests on over 100 crystals, our DFT code's and VASP's mean charges of an element differed by 0.01 e in the median, and by about 0.3 e at most, in perchlorates, where our DFT code's match a calculation with all the electrons."}, "notes": ["A Bader charge is not an oxidation state: in a salt it's usually smaller, and in an alloy it also counts how the atoms share the space.", "Our own script averages the atoms' charges, and gives any maximum of the density on a bond between two like atoms of a non-metal or metalloid to those atoms.", "Electrons between the atoms, as in an electride, count as an atom's unless the density has a maximum there.", "The remaining notes are on the crystal's structure and ground state.", "r²SCAN puts Cu's and Ag's filled d levels too high, so such a compound's gap is typically 0.6 to 1.1 eV too narrow, and can close."], "structure": {"cell": {"a": 7.717, "b": 7.732, "c": 10.929}, "sites": [["Cu", "4e", 0, 0.25, 0.6205], ["Sc", "4a", 0, 0, 0], ["Zr", "4c", 0.25, 0.25, 0.25], ["Se", "8h", 0, 0.0046, 0.2488], ["Se", "8i", 0.2437, 0.25, 0.0044]], "relaxed_in": "r²SCAN", "starting_structure": "a calculated one from the Alexandria database"}, "values": {"mean_charges_e": {"Cu": 0.5, "Sc": 1.79, "Zr": 2.04, "Se": -1.08}, "mean_basin_volumes_Å3": {"Cu": 15.6, "Sc": 10.7, "Zr": 13.5, "Se": 30.8}}, "ground_state": {"method": "r²SCAN", "program": "our DFT code", "energy_above_hull_meV_per_atom": 0, "magnetic_order": "none"}, "run_times": {"this_property": ["Our DFT code, r²SCAN single point with Bader charges (14 atoms, 300 k-points): 24 s on 16 vCPUs (AMD EPYC)."]}}